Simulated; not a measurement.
{"material": "amorphous Hf₅₁La₄₀Y₉ oxide", "family": "amorphous high-κ oxides", "design": {"base": "Hf", "second": "La", "second_percent": 40, "third": "Y", "third_percent": 9, "fourth": null, "fourth_percent": 0, "nitrogen": 0}, "nominal_atomic_percent": {"Hf": 18.51, "La": 14.52, "O": 63.7, "Y": 3.27}, "method": "One cell of this glass, which learned potentials quenched from the melt and DFT then relaxed. One cell's values scatter about the glass's. Springs kept the hot anions from pairing. So fast a quench leaves more disorder than a real glass has, and the composition may really crystallise or unmix. VASP then calculated the cells in r²SCAN+rVV10 at one k-point, without spin. A cell counts as relaxed if no force is over 0.15 eV/Å. A learned potential proposes how the ions follow a strain or a field, and directions in which it slides are pinned. That can leave one cell's modulus a fifth too high. The moduli are Voigt's averages, an upper bound. Neighbours are counted within 1.32 times the cation's usual distance to its three nearest anions, and their means are over the cations. The mean bond length averages each kind of bond's median. The formation energy is from the elements' crystals and molecules, whose runs had their own cutoff and k-meshes, with no correction. The electrons' responses are plain r²SCAN's. The spectrum is of independent electrons on a finer mesh, with the empty bands raised by HSE06's shift. Tauc's line is fitted where α is 30,000 to 200,000 per cm, and no gap is given where it ends well below the cells' lowest transitions. The index is at 633 nm, from ε∞ in a finite field, with that spectrum's dispersion.", "check_against_measurements": {"summary": "Against measurements on dense films and bulk glasses of oxides and oxynitrides, this method's mean error, and its root-mean-square error in a change, were: density 1% low and 5% (45 cases); Young's modulus 18% low and 21% (29 cases); index 1% high and 3% (34 cases); dielectric constant κ 3% low and 37% (76 cases); Tauc gap 13% low and 23% (31 cases, and 1 with no value). Over amorphous materials of all sorts, they were 1% high and 2% for 50 bond lengths, and 1% high and 13% for 53 coordination numbers. No formation energy or thermal conductivity was compared.", "properties": {"density": {"bar": "met", "least_change_taken_as_resolved": "12%"}, "Young's modulus": {"bar": "missed, with an error in a change of 21% (23% among films), against a bar of 11% and 64% for predicting no change", "least_change_taken_as_resolved": "26%"}, "refractive index": {"bar": "missed, with an error in a change of 4.1% among films, against a bar of 3.5% and 19% for predicting no change", "least_change_taken_as_resolved": "7%"}, "dielectric constant κ": {"bar": "missed, with an error in a change of 37% (45% among films), against a bar of 15% and 90% for predicting no change", "least_change_taken_as_resolved": "57%"}, "Tauc gap": {"bar": "missed, with an error in a change of 23%, against a bar of 9% and 39% for predicting no change", "least_change_taken_as_resolved": "26%"}, "mean bond length": {"bar": "missed, with an error in a change of 2.7% among films, against a bar of 2% and 22% for predicting no change", "least_change_taken_as_resolved": "4%"}, "mean coordination number": {"bar": "missed, with an error in a change of 13% (15% among films), against a bar of 10% and 69% for predicting no change", "least_change_taken_as_resolved": "17%"}}}, "known_limit": "In the comparison with measurements, five of nine films with much La or Zr had a calculated κ of 1.6 to 1.8 times the measured one, though two of LaLuO₃ had a third too little. So a rise in κ that comes from adding either may not be real.", "atoms_in_the_cell": {"Hf": 18, "La": 14, "O": 63, "Y": 4}, "density_g_per_cm3": 7.401, "youngs_modulus_gpa": 90.352, "mean_coordination": 6.333, "mean_bond_length_angstrom": 2.269, "formation_energy_ev_per_atom": -3.76, "static_dielectric_constant": 20.215, "refractive_index": 2.031, "tauc_gap_ev": 5.492, "bulk_modulus_gpa": 108.729, "shear_modulus_gpa": 33.181, "electronic_dielectric_constant": 4.01, "hse06_gap_between_levels_at_gamma_ev": 5.228, "failures": [], "structure_from_the_learned_potential": {"cubic_cell_side_angstrom": 11.383, "positions_angstrom": {"Hf": [[9.107, 3.084, 0.253], [10.793, 7.499, 10.6], [9.875, 4.64, 5.403], [9.538, 2.953, 8.006], [4.355, 2.707, 0.791], [3.619, 11.37, 9.74], [0.667, 5.722, 7.781], [9.558, 9.28, 3.757], [8.392, 5.955, 9.048], [4.037, 8.891, 3.899], [9.526, 10.977, 9.92], [3.914, 8.963, 0.381], [1.023, 1.235, 0.431], [0.975, 0.73, 7.753], [10.316, 6.067, 1.975], [1.8, 3.276, 5.816], [5.593, 5.364, 0.188], [7.697, 4.32, 2.832]], "La": [[0.785, 9.558, 1.356], [7.161, 0.189, 1.188], [6.61, 9.21, 9.091], [4.595, 5.611, 8.125], [1.248, 6.971, 4.68], [1.342, 10.84, 4.657], [8.512, 0.221, 6.133], [2.139, 5.711, 0.514], [4.462, 5.028, 3.906], [10.606, 2.068, 3.382], [7.651, 8.043, 1.268], [7.08, 7.245, 5.657], [6.737, 3.357, 6.136], [2.955, 8.794, 7.635]], "O": [[2.987, 9.026, 2.164], [10.969, 11.254, 11.375], [6.147, 3.331, 3.684], [5.926, 8.446, 4.126], [9.777, 4.501, 3.282], [9.316, 2.625, 5.725], [7.827, 1.945, 7.837], [0.339, 3.9, 4.615], [8.577, 10.353, 8.184], [4.269, 1.84, 10.33], [8.083, 7.528, 7.845], [0.171, 8.977, 3.678], [3.73, 10.897, 4.192], [6.271, 3.332, 0.161], [2.605, 8.865, 5.362], [2.227, 2.46, 7.598], [5.377, 3.471, 8.09], [8.57, 4.72, 7.289], [4.08, 4.572, 10.491], [2.777, 11.073, 7.942], [8.081, 10.055, 10.935], [9.053, 3.924, 9.729], [5.496, 5.445, 6.026], [8.354, 1.366, 10.748], [6.464, 5.893, 9.785], [10.299, 8.086, 1.123], [8.696, 7.212, 10.619], [0.998, 0.615, 2.364], [7.914, 5.091, 4.742], [10.637, 6.391, 5.977], [5.708, 9.551, 0.834], [2.301, 2.859, 0.454], [8.894, 9.115, 5.592], [5.042, 1.227, 1.887], [10.439, 6.482, 8.823], [11.162, 5.708, 0.148], [4.057, 9.336, 9.761], [6.466, 5.791, 2.056], [3.384, 6.945, 3.782], [10.49, 1.186, 8.537], [10.922, 2.58, 0.814], [8.705, 4.911, 1.042], [10.624, 9.258, 9.55], [1.64, 1.16, 9.784], [8.4, 2.405, 2.091], [1.804, 5.255, 9.319], [9.036, 7.319, 3.17], [3.406, 2.921, 4.691], [5.188, 7.908, 7.53], [10.026, 11.291, 4.194], [4.363, 7.012, 0.286], [0.804, 6.125, 2.558], [1.446, 7.933, 11.184], [1.021, 7.654, 7.412], [0.84, 1.42, 5.769], [11.19, 3.933, 7.231], [6.542, 1.013, 5.363], [5.664, 11.38, 9.27], [2.718, 10.837, 0.119], [2.22, 5.244, 6.408], [8.225, 9.974, 2.437], [4.13, 4.498, 1.652], [0.283, 10.399, 6.901]], "Y": [[10.232, 8.603, 7.43], [2.627, 3.193, 9.547], [6.373, 2.091, 9.476], [4.858, 1.326, 4.077]]}}, "structure_relaxed_by_dft": {"cubic_cell_side_angstrom": 11.352, "positions_angstrom": {"Hf": [[9.119, 3.037, 0.243], [10.802, 7.477, 10.574], [9.844, 4.635, 5.395], [9.498, 2.965, 7.977], [4.343, 2.697, 0.815], [3.584, 0.015, 9.688], [0.682, 5.724, 7.775], [9.506, 9.261, 3.756], [8.384, 5.932, 9.062], [3.986, 8.796, 3.82], [9.508, 10.955, 9.897], [3.848, 8.935, 0.343], [1.075, 1.204, 0.428], [0.972, 0.785, 7.686], [10.242, 6.035, 1.938], [1.871, 3.318, 5.77], [5.582, 5.337, 0.197], [7.691, 4.235, 2.809]], "La": [[0.734, 9.544, 1.366], [7.13, 0.191, 1.18], [6.587, 9.184, 9.096], [4.55, 5.61, 8.117], [1.203, 6.881, 4.65], [1.361, 10.776, 4.639], [8.52, 0.233, 6.131], [2.149, 5.695, 0.634], [4.643, 5.223, 3.851], [10.628, 2.064, 3.38], [7.593, 8.016, 1.266], [7.147, 7.172, 5.695], [6.677, 3.334, 6.127], [2.964, 8.801, 7.568]], "O": [[2.947, 9.118, 2.128], [10.947, 11.229, 0.002], [6.141, 3.274, 3.656], [5.778, 8.028, 4.057], [9.752, 4.459, 3.277], [9.312, 2.628, 5.729], [7.786, 1.952, 7.816], [0.371, 3.987, 4.633], [8.558, 10.334, 8.176], [4.244, 1.848, 10.316], [8.074, 7.523, 7.871], [0.15, 8.937, 3.684], [3.787, 10.802, 4.242], [6.266, 3.299, 0.19], [2.608, 8.726, 5.292], [2.208, 2.519, 7.571], [5.303, 3.455, 8.089], [8.514, 4.73, 7.268], [4.077, 4.544, 10.504], [2.762, 11.089, 7.866], [8.083, 10.011, 10.923], [9.016, 3.918, 9.709], [5.505, 5.444, 6.067], [8.349, 1.342, 10.7], [6.451, 5.889, 9.779], [10.267, 8.053, 1.122], [8.697, 7.175, 10.627], [1.017, 0.596, 2.377], [7.871, 5.046, 4.714], [10.55, 6.416, 5.982], [5.67, 9.51, 0.774], [2.292, 2.868, 0.474], [8.825, 9.102, 5.584], [5.014, 1.189, 1.886], [10.42, 6.462, 8.811], [11.139, 5.675, 0.133], [3.982, 9.335, 9.709], [6.469, 5.728, 2.056], [3.228, 6.886, 3.511], [10.453, 1.201, 8.491], [10.925, 2.552, 0.81], [8.686, 4.857, 1.027], [10.617, 9.236, 9.532], [1.616, 1.181, 9.721], [8.415, 2.346, 2.074], [1.844, 5.293, 9.298], [8.984, 7.298, 3.165], [3.493, 3.017, 4.682], [5.182, 7.909, 7.54], [10.004, 11.261, 4.156], [4.376, 7.004, 0.319], [0.738, 6.061, 2.549], [1.484, 7.925, 11.186], [1.017, 7.664, 7.432], [0.909, 1.456, 5.673], [11.141, 3.958, 7.229], [6.535, 0.987, 5.349], [5.63, 0.007, 9.261], [2.667, 10.877, 0.105], [2.239, 5.283, 6.405], [8.123, 9.932, 2.473], [4.135, 4.484, 1.677], [0.254, 10.421, 6.842]], "Y": [[10.205, 8.58, 7.42], [2.616, 3.215, 9.538], [6.343, 2.102, 9.459], [4.837, 1.326, 4.08]]}}, "run_times": ["melt and quench on the learned potential PET-MAD-S 1.6 (with VASP's single points, to correct its pressure), 6 runs (99 to 102 atoms): 8,210 to 12,075 s each on 4 vCPUs (AMD EPYC).", "r²SCAN+rVV10 relaxation in VASP, 6 runs (99 to 102 atoms): 423 to 8,536 s each on 16 vCPUs (AMD EPYC, Intel Xeon).", "r²SCAN response to a field in VASP, 4 runs (99 to 102 atoms): 2,946 to 6,048 s each on 16 vCPUs (AMD EPYC, Intel Xeon).", "r²SCAN+rVV10 force constants in VASP, 4 runs (99 to 102 atoms): 989 to 5,699 s each on 16 vCPUs (AMD EPYC, Intel Xeon).", "r²SCAN+rVV10 elastic constants in VASP, 6 runs (99 to 102 atoms): 2,252 to 5,189 s each on 16 vCPUs (AMD EPYC, Intel Xeon).", "HSE06 levels in VASP, 4 runs (99 to 102 atoms): 387 to 619 s each on 16 vCPUs (AMD EPYC, Intel Xeon).", "r²SCAN optical spectrum in VASP, 4 runs (99 to 102 atoms): 773 to 1,973 s each on 16 vCPUs (AMD EPYC, Intel Xeon)."]}